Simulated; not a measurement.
{"formula": "La2AgP2O", "space_group": "C2/m", "property": "self-trapping of a carrier as a small polaron", "of": {"carrier": "hole"}, "method": {"name": "r²SCAN supercell at one k-point, searched from several distortions in PBEsol, with the carrier's self-interaction avoided by taking its energy from an orbital of the distorted, neutral cell and its forces from a run with a twentieth of it", "program": "VASP 6.6.1, with our DFT code for the permittivities", "known_error": "In 34 cases in oxides and halides, of which only three were free holes, it agreed with measurement on whether a carrier traps itself."}, "notes": ["Only a few of the crystal's bonds and sites were distorted, so a trap elsewhere isn't ruled out.", "The remaining notes are on the crystal's structure and ground state.", "r²SCAN puts Cu's and Ag's filled d levels too high, so such a compound's gap is typically 0.6 to 1.1 eV too narrow, and can close."], "structure": {"cell": {"a": 15.312, "b": 4.34, "c": 10.157, "beta": 131.01}, "sites": [["La", "4i", 0.1339, 0, 0.3119], ["La", "4i", 0.1726, 0, 0.7307], ["Ag", "4i", 0.4109, 0, 0.1223], ["P", "4i", 0.1517, 0, 0.0312], ["P", "4i", 0.454, 0, 0.55], ["O", "4i", 0.278, 0, 0.6286]], "relaxed_in": "r²SCAN", "starting_structure": "a calculated one, made by putting other elements into a structure from the Materials Project or the Crystallography Open Database and relaxing it with the learned potential PET-OMat"}, "values": {"trapping_energy_eV": 0.0}, "ground_state": {"method": "r²SCAN", "program": "our DFT code", "energy_above_hull_meV_per_atom": 6, "magnetic_order": "none"}, "notes_on_the_results": {"notes": ["The supercell has 48 atoms, and its images lie 10.0 Å apart. In that cell, at one mean-value k-point, away from Γ, VASP relaxed five starting distortions with PBEsol, in which none bound the hole, and then the likeliest of them with r²SCAN. In r²SCAN, at that k-point, the undistorted cell's highest filled orbital is 47% on P, 28% on La and 21% on Ag, counting only what lies within spheres about the atoms.", "No self-trapped hole was found. From the likeliest starting structure it spread too far to count as localised in both functionals, even when the forces that it exerts on the atoms were artificially increased. So the trapping energy is given as 0. A large polaron, wider than the cell, isn't ruled out.", "A starting distortion around a single atom was calculated for P and Ag, and for no other element. A lower state may have been missed, since the starting structures covered none of the two sites of La."]}, "run_times": {"this_property": ["Our DFT code, r²SCAN single point (12 atoms, 40 k-points): 7 s on 4 vCPUs (Intel Xeon).", "Our DFT code, r²SCAN DFPT permittivity and Born charges with their ground state (12 atoms, 45 k-points): 2.1 min on 16 vCPUs (Intel Xeon).", "Our DFT code, r²SCAN DFPT Γ-point phonons with their ground state (12 atoms, 45 k-points): 9.3 min on 16 vCPUs (Intel Xeon)."]}}